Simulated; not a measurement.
{"formula": "NbHSeS", "space_group": "R3m", "property": "refractive index and optical absorption", "method": {"name": "r²SCAN+rVV10 by independent particles, moved to HSE06's gap, without excitons, local fields, phonons or spin–orbit coupling", "program": "dft", "known_error": "In our tests on 54 crystals with direct gaps over 1.2 eV, it missed the refractive index measured below the gap by 3% on average, while Abbe numbers were about a quarter too high, and absorption near the edge was often only half the measured."}, "notes": ["Local fields would lower the index and the absorption most for light polarised perpendicular to its layers. In our tests on four layered semiconductors, that index less the one within the layers was 0.2 to 0.6 too high, so a large birefringence may be half the real one, and a small one many times too small or of the wrong sign.", "The onsets share the error of HSE06's gap. In our tests on 150 semiconductors to which it gave 1 to 4 eV, HSE06 missed the measured gap by 0.3 eV on average, and was up to about 1 eV too narrow in ionic ones.", "Coordinates of k are in the reciprocal axes of the conventional cell.", "The remaining notes are on the crystal's structure and ground state.", "The gap in r²SCAN+rVV10 is typically 20 to 30% too narrow, by our tests."], "caution": "Some of these results are doubtful; see the notes after them.", "structure": {"cell": {"a": 3.377, "c": 19.512}, "sites": [["Nb", "3a", 0, 0, 0], ["H", "3a", 0, 0, 0.3368], ["Se", "3a", 0, 0, 0.7581], ["S", "3a", 0, 0, 0.5846]], "relaxed_in": "r²SCAN+rVV10", "starting_structure": "a calculated one from the Alexandria database"}, "values": {"refractive_index_at_long_wavelengths": 3.22, "electronic_permittivity": 10.4, "refractive_index_at_589_nm": 3.61, "refractive_index_at_589_nm_by_polarisation": {"across c": 3.77, "along c": 3.26}, "birefringence_at_long_wavelengths": 0.351, "birefringence_at_589_nm": 0.503, "abbe_number": null, "onset_of_direct_absorption_at_1_per_μm_eV": 2.65, "onset_above_band_gap_eV": 0.53, "onset_of_direct_absorption_at_10_per_μm_eV": 2.92, "direct_absorption_at_589_nm_per_μm": 0, "efficiency_of_an_ideal_solar_cell_0.5_μm_thick_by_direct_absorption_percent": 7.3}, "ground_state": {"method": "r²SCAN+rVV10", "program": "dft", "energy_above_hull_meV_per_atom": 0, "magnetic_order": "none"}, "notes_on_the_results": {"notes": ["Every transition is moved up by 0.38 eV, which makes the least direct gap 2.64 eV, as in HSE06. The band gap in HSE06 is 2.12 eV, and without phonons nothing is absorbed between the two.", "The transition across r²SCAN+rVV10's least direct gap, at the zone-boundary point k = (0, 0, 1.5), is weak: its Kane energy 2|p|²/m is 0.08 eV, as a mean over polarisations (0.00 across c and 0.23 along c). The first transition at that point whose mean Kane energy is 1 eV or more lies 0.66 eV higher.", "Some polarisation reaches 1 per μm at 2.64 eV, and at 2.74 eV all of them do, a spread of 0.10 eV. By axis, it is first reached at 2.64 eV across c and 2.74 eV along c.", "Up to 10 eV, the mean ε₂, smoothed by 0.1 eV, has peaks of 20 at 3.9 eV and 17 at 5.2 eV.", "The mean index rises by 0.4435 from 656 to 486 nm, for an Abbe number of 5.9, which doesn't count, since the crystal absorbs at or near those wavelengths.", "Sunlight (AM1.5G) offers 12.1 mA/cm² above the band gap of 2.12 eV, of which a film 500 nm thick on a mirror, with no reflection at its front, absorbs 4.4 by direct transitions. With only the radiative loss of a perfect absorber with that gap, a film's efficiency would be 7.3%. With so indirect a gap a real film also absorbs with a phonon's help, as silicon does, and could be far more efficient.", "Spin–orbit coupling, which is left out, narrows the band gap by 0.07 eV, and may move the onsets by as much."]}, "run_times": {"this_property": ["HSE06 single point with band energies (4 atoms, 196 k-points, bands at 4 k-points): 18 s on 16 vCPUs (Intel Xeon).", "r²SCAN+rVV10 single point with independent-particle optics (4 atoms, 256 k-points, 37 bands, k·p interpolation between the k-points): 12 s on 4 vCPUs (AMD EPYC).", "r²SCAN+rVV10 single point with independent-particle optics (4 atoms, 256 k-points, 1 k-point for the optics, 12 empty bands): 9 s on 4 vCPUs (AMD EPYC).", "Together these used 6.2 vCPU-minutes."]}}